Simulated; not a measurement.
{"formula": "GaV4Se8", "space_group": "F-43m", "property": "electric field gradients and quadrupole couplings", "method": {"name": "r²SCAN", "program": "dft", "known_error": "In our tests on 74 crystals, none a known magnet or with a U, 83 quadrupole couplings lay typically 10% from the measured ones, but small ones can be far off, and in four salts with nearly degenerate d orbitals Fe's Mössbauer splittings were mostly 1.6 to 3 times too large."}, "notes": ["The gradients are for atoms at rest. Vzz is the tensor's principal value of largest size. A coupling is the size of eQVzz/h, for the isotope's tabulated quadrupole moment Q (Stone, IAEA, INDC(NDS)-0833, 2021). A site's number counts its element's sites in the structure's order.", "The gradients are those of the magnetic state, whose order, uneven filling of the orbitals or slight distortion can give a site a gradient or an asymmetry that the structure's symmetry forbids. Where it makes a site's atoms differ, the largest is given. An NQR line leaves out the hyperfine field of that order, which would split it.", "The remaining notes are on the crystal's structure and ground state.", "r²SCAN can give a metal moments that are too large, or that the real one lacks, and can choose the wrong order."], "caution": "Some of these results are doubtful; see the notes after them.", "values": {"sites": {"Ga": {"Vzz_1e21_V_per_m2": 0.0}, "V": {"Vzz_1e21_V_per_m2": -0.41, "asymmetry": 0.0, "Vzz_axis": "along ⟨111⟩", "isotope": "51V", "quadrupole_coupling_size_MHz": 0.521, "highest_NQR_line_MHz": 0.112}, "Se1": {"Vzz_1e21_V_per_m2": 13.2, "asymmetry": 0.0}, "Se2": {"Vzz_1e21_V_per_m2": -8.2, "asymmetry": 0.0}}}, "structure": {"cell": {"a": 10.202}, "sites": [["Ga", "4a", 0, 0, 0], ["V", "16e", 0.396, 0.396, 0.396], ["Se", "16e", 0.1365, 0.1365, 0.1365], ["Se", "16e", 0.6307, 0.6307, 0.6307]], "relaxed_in": "r²SCAN", "starting_structure": "a measured one from the Crystallography Open Database"}, "ground_state": {"method": "r²SCAN", "program": "dft", "energy_above_hull_meV_per_atom": 1, "magnetic_order": "ferromagnetic"}, "notes_on_the_results": {"notes": ["Among the atoms of V, Vzz lies along 4 different directions.", "By Löwdin's projections, V's d orbitals hold 3.79 electrons, and dxy + dx²−y² − (dxz + dyz)/2 − dz² is −0.10, with z along the axis of Vzz. These counts move charge from anions to cations, so they compare only between sites with like neighbours, and to about 0.03 electron. A positive imbalance makes Vzz more positive, but uneven p orbitals, which aren't counted, often outweigh it.", "At Se1 and Se2, a coarser mesh of k-points may change the gradient by up to a quarter, or by 0.04 × 10²¹ V/m² where it is small.", "The remaining notes are on the crystal's structure and ground state.", "The V ions lie on a symmetry axis and, by a rough count from the net moment, may have their d level partly filled, and no run started from a Jahn–Teller distortion that alternates from ion to ion. So r²SCAN could have missed a gap that needs such a distortion, or an order of the orbitals or charges.", "The ground state's bands, in r²SCAN, touch or overlap only slightly, and that functional can close a real gap."]}, "run_times": {"this_property": ["r²SCAN single point with electric field gradients (13 atoms, 9×9×9 k-mesh, spin-polarised): 24 s on 16 vCPUs (AMD EPYC).", "r²SCAN single point with electric field gradients (13 atoms, 7×7×7 k-mesh, spin-polarised): 55 s on 4 vCPUs (AMD EPYC).", "r²SCAN single point (13 atoms, 432 k-points, spin-polarised): 24 s on 16 vCPUs (AMD EPYC).", "Together these used 16 vCPU-minutes."]}}